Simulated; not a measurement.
{"formula": "C15H20O3", "space_group": "Cc", "property": "Bader charges", "method": {"name": "r²SCAN+rVV10, with Bader's analysis of the density", "program": "our DFT code", "known_error": "In our tests on over 100 crystals, our DFT code's and VASP's mean charges of an element differed by 0.01 e in the median, and by about 0.3 e at most, in perchlorates, where our DFT code's match a calculation with all the electrons."}, "notes": ["Sites are numbered by element in the order of the structure's list, and are given only where an element's atoms differ by 0.05 e or more.", "A Bader charge is not an oxidation state: in a salt it's usually smaller, and in an alloy it also counts how the atoms share the space.", "Our own script averages the atoms' charges, and gives any maximum of the density on a bond between two like atoms of a non-metal or metalloid to those atoms.", "The remaining notes are on the crystal's structure and ground state.", "In a crystal of molecules, the gap in r²SCAN+rVV10 was typically 35 to 45% narrower than by G₀W₀ in our tests."], "values": {"mean_charges_e": {"C": 0.2, "H": 0.03, "O": -1.15}, "charges_of_unlike_sites_e": {"C1": 0.52, "C2": -0.08, "C3": 0.01, "C4": 0.01, "C5": -0.02, "C6": 0.0, "C7": 0.52, "C8": 0.05, "C9": 0.0, "C10": 0.01, "C11": 1.03, "C12": 0.47, "C13": 0.48, "C14": 0.01, "C15": -0.08, "H1": 0.05, "H2": -0.01, "H3": -0.01, "H4": 0.0, "H5": 0.01, "H6": 0.03, "H7": 0.0, "H8": 0.0, "H9": 0.01, "H10": 0.01, "H11": 0.04, "H12": 0.05, "H13": 0.03, "H14": 0.02, "H15": 0.05, "H16": 0.04, "H17": 0.02, "H18": 0.01, "H19": 0.12, "H20": 0.03, "O1": -1.13, "O2": -1.21, "O3": -1.1}, "mean_basin_volumes_Å3": {"C": 8.0, "H": 6.8, "O": 15.6}}, "structure": {"cell": {"a": 11.142, "b": 8.738, "c": 12.545, "beta": 96.8}, "sites": [["C", "4a", 0, 0.011, 0], ["C", "4a", 0.0028, 0.0743, 0.3107], ["C", "4a", 0.048, 0.3217, 0.4135], ["C", "4a", 0.0623, 0.2694, 0.5325], ["C", "4a", 0.0673, 0.3876, 0.9152], ["C", "4a", 0.0987, 0.1908, 0.347], ["C", "4a", 0.1074, 0.1014, 0.5295], ["C", "4a", 0.1236, 0.4611, 0.3889], ["C", "4a", 0.1396, 0.4388, 0.2704], ["C", "4a", 0.1625, 0.2666, 0.2591], ["C", "4a", 0.1791, 0.1042, 0.4331], ["C", "4a", 0.2656, 0.1343, 0.6756], ["C", "4a", 0.355, 0.332, 0.0472], ["C", "4a", 0.4493, 0.2157, 0.0895], ["C", "4a", 0.4577, 0.4845, 0.3822], ["H", "4a", 0.0342, 0.1238, 0.0267], ["H", "4a", 0.0575, 0.3803, 1.0008], ["H", "4a", 0.0556, 0.4713, 0.2211], ["H", "4a", 0.122, 0.2904, 0.8947], ["H", "4a", 0.1351, 0.3372, 0.5757], ["H", "4a", 0.1295, 0.2216, 0.1801], ["H", "4a", 0.2126, 0.4495, 0.4362], ["H", "4a", 0.2121, 0.5095, 0.245], ["H", "4a", 0.2307, 0.2301, 0.7192], ["H", "4a", 0.2591, 0.2391, 0.2724], ["H", "4a", 0.2761, 0.3281, 0.0906], ["H", "4a", 0.3173, 0.0596, 0.7336], ["H", "4a", 0.3244, 0.1788, 0.6187], ["H", "4a", 0.3249, 0.3117, 0.9619], ["H", "4a", 0.3878, 0.4012, 0.3571], ["H", "4a", 0.4112, 0.1008, 0.0775], ["H", "4a", 0.4529, 0.1565, 0.8846], ["H", "4a", 0.473, 0.2343, 0.1759], ["H", "4a", 0.4735, 0.4367, 0.7253], ["H", "4a", 0.477, 0.1239, 0.3714], ["O", "4a", 0.1703, 0.0428, 0.6243], ["O", "4a", 0.2777, 0.0489, 0.4279], ["O", "4a", 0.4023, 0.4839, 0.0616]], "relaxed_in": "r²SCAN+rVV10", "starting_structure": "a measured one from the Crystallography Open Database"}, "ground_state": {"method": "r²SCAN+rVV10", "program": "our DFT code", "energy_above_hull_meV_per_atom": 179, "magnetic_order": "none"}, "notes_on_the_results": {"notes": ["The remaining notes are on the crystal's structure and ground state.", "Its volume ends 8% smaller than in the measured structure from which it began. The calculation leaves out thermal and zero-point expansion."]}, "run_times": {"this_property": ["Our DFT code, r²SCAN+rVV10 single point with Bader charges (76 atoms, 72 k-points): 47 s on 16 vCPUs (Intel Xeon)."]}}